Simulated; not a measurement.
{"property": "formation energy and charge levels of a defect in a 2D semiconductor or insulator", "host": "monolayer WS₂ (2H) under 4% biaxial tension", "formula": "WS2", "defect": "an adatom of Cu", "symbol": "Cu_ad", "series": ["Adatoms on monolayer WS₂ under 4% biaxial tension, with what is put in changing", "Cu_ad in monolayer WS₂, with the biaxial strain changing"], "method": "Plane-wave PAW DFT in our DFT code, on a free-standing monolayer that repeats only in its plane, with no symmetry and no vibrations. r²SCAN+rVV10 made 74 rough relaxations in a cell of 48 sites at one k-point, from different sites, remade bonds, random moves and net spins, and from the lowest neutral shapes among 120 relaxations in a learned potential. The search had no starts from the learned potential PET-MAD. In 3,051 other cases its starts gave a neutral form over 0.1 eV (4% of a typical gap) below the other first starts' in 1.0%, and such a form of another defect in 2.4%. That test covered only neutral states. r²SCAN+rVV10 relaxed the lowest few at each charge in the main cell of 108 sites at Γ, and HSE06, which has no dispersion here, relaxed the lowest few of those, and each charge's shape at the next. r²SCAN+rVV10 also tried HSE06's lowest. rev-vdW-DF2 relaxed only r²SCAN+rVV10's lowest, or failing that HSE06's. Each of these three functionals has its own lattice, which is strained and held. Forces were brought under 0.025 eV/Å. The charges from −2 to +2 were tried. The screened hybrid is a single point on HSE06's structure. It is r²SCAN with a share of exact exchange that follows the sheet's calculated screening, from 6% at short range to 100% at long range. Spin–orbit coupling is only in the values that name it, which are single points with any moment along the normal. Each listed charge's lowest state in the main cell was tested by our DFT code's search for lower electronic states. A charged cell is corrected to a lone defect by our own form of the dielectric-slab correction (after Komsa and others, Phys. Rev. X 4, 031044), with r²SCAN+rVV10's static polarisabilities and the far atoms' potentials.", "lab_check_and_known_error": "This kind missed its lab check for levels, sites and ionisation energies, and passed it for the type of doping. The levels were measured by tunnelling in Mo and W dichalcogenides on substrates, while these sheets are free, and are themselves uncertain by 0.1 to 0.35 eV. With spin–orbit shifts added, HSE06's one-electron levels missed 21 measured depths by 0.30 eV on average (14% of the gap, against a mark of 10%), mostly by being shallower, and ordered 87% of clearly different pairs rightly. Its charge transition levels missed 12 by 0.29 eV (15%), the screened hybrid's by 0.27 (14%), and both ordered only 55% rightly. HSE06 had the measured type of doping in 24 of 26 cases, and the site, shape or spin in 10 of 14, some of them measured on thicker crystals, and two hosts' ionisation energies missed by 3% on average. Before doubtful measurements were set aside those were 25 of 29, 10 of 15 and, for three hosts, 6%. No formation energy was checked against a measurement. In r²SCAN+rVV10, and mostly in Mo and W dichalcogenides, a cell about twice as large moved formation energies and levels by 0.02 eV on average (under 1% of the mean energy or gap), though a shallow carrier's can move by 0.2. In that functional VASP repeated 49 formation energies to 0.02 eV on average (0.7% of their mean size), and 99 levels to under 0.01 eV (0.3% of the gap). In 59 cases from across this kind, a search with three times the starts found an HSE06 state that was over 0.1 eV lower (4% of a typical gap) at 10 of 195 charges, by up to 0.85 eV, though at none in a Mo or W dichalcogenide.", "definitions": "A defect counts as named while its guests stay near their sites and no other atom leaves its own by most of a bond. Other defects of the same atoms, such as swaps, weren't searched in full. Charge transition levels are thermodynamic, between the lowest shapes and spins found at each charge, and include the weakly screened energy of charging a sheet in vacuum. Of the band gaps, only the screened hybrid's and G₀W₀'s have that energy too, so a level just beyond another method's edge (a negative depth) can be inside a free sheet's gap. The screened hybrid's depths can be a few tenths of an eV too large, as its gap is mostly wider than G₀W₀'s and lacks spin–orbit coupling. A substrate or a dielectric would narrow the gap, and make donors and acceptors shallower. A carrier spreads over the cell if its mean weight on the outer half of the atoms is over 60% of that on all. A charge that is only such a carrier isn't counted, and a method that doesn't hold a charge has no value for its levels. A defect that is positive at mid-gap acts as a donor, and one that is negative as an acceptor, while a neutral one may still be a deep trap. There two charges are given where a level lies within 0.1 eV, and a neutral defect's spread carrier counts as given up. The screening length is 2π times the in-plane polarisability. One-electron levels are Kohn–Sham eigenvalues above that method's valence band, aligned by the far atoms with no charge correction. They're among the ten bands on either side of the last filled one, less those that spread over the cell. Without spin or spin–orbit coupling each holds two electrons. HSE06's solid reservoirs have r²SCAN+rVV10's cells, which are scaled to its own minimum unless they hold layers, chains or molecules. In a limit that is rich in one of the host's elements, the monolayer sets the other's, and no further compound is considered. A method in which the monolayer is unstable against its elements has no such limits. Heights count from the bent sheet, and nearest atoms are in Å from the defect's middle, with z along the normal. Moments are Hirshfeld's. A small v is a vacancy.", "notes": ["At the charge +2, r²SCAN+rVV10 didn't hold a further hole at the defect.", "At the charge -1, r²SCAN+rVV10 didn't hold a further electron at the defect.", "At the charge -2, r²SCAN+rVV10 didn't hold a further electron at the defect."], "host_values": {"lattice_constants_Å": {"HSE06": [3.285], "r²SCAN+rVV10": [3.297], "rev-vdW-DF2": [3.3]}, "bonds_in_HSE06_Å": {"W–S": [2.43]}, "band_gap_eV": {"HSE06": 1.38, "screened hybrid": 1.91, "r²SCAN+rVV10": 1.02, "rev-vdW-DF2": 1.01, "r²SCAN+rVV10 with spin–orbit coupling": 0.99}, "valence_band_from_the_vacuum_eV": {"HSE06": -5.89, "screened hybrid": -6.17, "r²SCAN+rVV10": -5.69, "rev-vdW-DF2": -5.74, "r²SCAN+rVV10 with spin–orbit coupling": -5.67}, "static_screening_length_in_r²SCAN+rVV10_Å": 41.2, "formation_energy_eV_per_formula_unit": {"HSE06": -2.58, "r²SCAN+rVV10": -2.39, "rev-vdW-DF2": -2.34}}, "formation_energy_when_neutral_eV": {"caution": "Some of these results are doubtful; see the notes after them.", "from fcc Cu": {"HSE06": 1.93, "r²SCAN+rVV10": 2.23, "rev-vdW-DF2": 2.18}, "notes_on_the_results": {"caution": ["A carrier spreads over the cell, so this value depends on the cell's size. In r²SCAN+rVV10 it moves by +0.31 eV from Γ to the zone's boundary."]}}, "energy_released_as_the_free_neutral_atom_joins_the_sheet_eV": {"HSE06": 1.15, "r²SCAN+rVV10": 1.91, "rev-vdW-DF2": 1.42}, "charge_with_the_Fermi_level_at_mid_gap": {"HSE06": "+1", "screened hybrid": "+1", "r²SCAN+rVV10": "+1", "rev-vdW-DF2": "+1"}, "charges_stable_within_the_gap": {"HSE06": [1, 0], "screened hybrid": [1, 0]}, "charge_transition_levels": [{"transition": "(+1/0)", "caution": "Some of these results are doubtful; see the notes after them.", "from_the_vacuum_eV": {"HSE06": -4.98, "screened hybrid": -5.01, "r²SCAN+rVV10": -5.09, "rev-vdW-DF2": -5.12, "r²SCAN+rVV10 with spin–orbit coupling": -5.09}, "above_the_valence_band_eV": {"HSE06": 0.9, "screened hybrid": 1.15, "r²SCAN+rVV10": 0.6, "rev-vdW-DF2": 0.62, "r²SCAN+rVV10 with spin–orbit coupling": 0.58}, "below_the_conduction_band_eV": {"HSE06": 0.47, "screened hybrid": 0.75, "r²SCAN+rVV10": 0.41, "rev-vdW-DF2": 0.39, "r²SCAN+rVV10 with spin–orbit coupling": 0.41}, "notes_on_the_results": {"caution": ["A carrier spreads over the cell, so this is a shallow, band-like level whose depth is mostly set by the cell's size, above all in the screened hybrid. In r²SCAN+rVV10 it moves by +0.31 eV from Γ to the zone's boundary."]}}], "agreement_of_the_methods": "HSE06, r²SCAN+rVV10 and rev-vdW-DF2 agree on the sign of the formation energy from the elements, and span 0.30 eV, or 13% of the largest. HSE06, screened hybrid, r²SCAN+rVV10 and rev-vdW-DF2 agree on its charge at mid-gap. From the vacuum, the 4 functionals' (+1/0) levels span 0.14 eV, or 10% of HSE06's gap.", "states": [{"charge": 1, "method": "HSE06", "net_spin_μB": 0, "structure": "One Cu lies 1.21 Å beyond the sheet's outer plane of atoms, in line with a site of W along the normal, with 3 S at 2.29 Å and 1 W at 2.73 Å.", "Bader_charges_e": ["Cu +0.59"], "one_electron_levels_in_the_gap_eV": {"HSE06": [], "r²SCAN+rVV10 with spin–orbit coupling": []}, "charge_correction_eV": 0.81, "nearest_atoms": ["Cu 0.00 0.00 2.75", "S 0.00 1.95 1.55", "S 1.69 -0.98 1.55", "S -1.69 -0.98 1.55", "W 0.00 0.00 0.02"]}, {"charge": 0, "method": "HSE06", "net_spin_μB": 1, "structure": "One Cu lies 1.18 Å beyond the sheet's outer plane of atoms, in line with a site of W along the normal, with 3 S at 2.28 Å and 1 W at 2.71 Å.", "largest_moments_μB": ["W 0.14", "W 0.09", "W 0.09", "W 0.09", "W 0.08", "W 0.08", "W 0.08"], "Bader_charges_e": ["Cu +0.56"], "electrons_spread_over_the_cell": 1, "one_electron_levels_in_the_gap_eV": {"HSE06": [], "r²SCAN+rVV10 with spin–orbit coupling": []}, "nearest_atoms": ["Cu 0.00 0.00 2.71", "S 0.00 1.96 1.53", "S -1.69 -0.98 1.53", "S 1.69 -0.98 1.53", "W 0.00 0.00 0.00"]}], "lowest_neutral_shapes_of_the_search": [{"method": "r²SCAN+rVV10, roughly, in the small cell", "above_the_lowest_eV": 0.0, "net_spin_μB": 1, "structure": "One Cu lies 1.08 Å beyond the sheet's outer plane of atoms, in line with a site of W along the normal, with 3 S at 2.24 Å and 1 W at 2.63 Å."}, {"method": "r²SCAN+rVV10, roughly, in the small cell", "above_the_lowest_eV": 0.31, "net_spin_μB": 1, "structure": "One Cu lies 1.05 Å beyond the sheet's outer plane of atoms, in a hollow, with 3 S at 2.21 Å and 3 W at 3.19 and 3.22 (×2) Å."}], "run_times": ["r²SCAN+rVV10 single point in our DFT code (48 atoms): 14 s on 4 vCPUs (AMD EPYC).", "r²SCAN+rVV10 rough relaxations of the search, up to eight in turn, in our DFT code, 15 runs (49 atoms): 78 to 3,338 s each on 4 vCPUs (AMD EPYC 9755).", "relaxations with a learned potential, and not DFT (49 atoms): 7 s on one shared H100.", "r²SCAN+rVV10 single point in our DFT code, 4 runs (108 to 109 atoms): 31 to 198 s each on 16 vCPUs (AMD EPYC, AMD EPYC 9755, Intel Xeon).", "r²SCAN+rVV10 relaxation in our DFT code, 9 runs (109 atoms): 91 to 477 s each on 16 vCPUs (AMD EPYC 9755).", "HSE06 single point in our DFT code (108 atoms): 100 s on 16 vCPUs (AMD EPYC).", "HSE06 relaxation in our DFT code, 2 runs (109 atoms): 12 to 22 s each on one H100.", "HSE06 search for a lower electronic state in our DFT code, 2 runs (109 atoms): 38 to 60 s each on one H100.", "r²SCAN+rVV10 search for a lower electronic state in our DFT code, 2 runs (109 atoms): 453 to 607 s each on 16 vCPUs (AMD EPYC 9755).", "screened hybrid single point in our DFT code (108 atoms): 735 s on 16 vCPUs (AMD EPYC).", "screened hybrid single point with a search for a lower electronic state in our DFT code, 2 runs (109 atoms): 35 to 107 s each on one H100.", "rev-vdW-DF2 single point in our DFT code (108 atoms): 43 s on 16 vCPUs (Intel Xeon).", "rev-vdW-DF2 relaxation with a search for a lower electronic state in our DFT code, 2 runs (109 atoms): 123 to 268 s each on 16 vCPUs (AMD EPYC 9755).", "r²SCAN+rVV10 spin–orbit single point in our DFT code (108 atoms): 14 s on one H100.", "r²SCAN+rVV10 spin–orbit single point with a search for a lower electronic state in our DFT code, 2 runs (109 atoms): 18 to 46 s each on one H100."]}